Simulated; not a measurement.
{"formula": "AuPb3", "space_group": "I-42m", "property": "electric field gradients and quadrupole couplings", "method": {"name": "r²SCAN", "program": "dft", "known_error": "These runs use's own PAW data, which differ from the ground state's."}, "notes": ["The gradients are for atoms at rest. Vzz is the tensor's principal value of largest size. A coupling is the size of eQVzz/h, for the isotope's tabulated quadrupole moment Q (Stone, IAEA, INDC(NDS)-0833, 2021). A site's number counts its element's sites in the structure's order.", "Spin–orbit coupling is left out, which can move the gradients at and beside Au and Pb. In our tests it moved some heavy elements' by next to nothing, and Bi's in Bi₂Se₃ by over half.", "We haven't compared a gradient at Pb1, Pb2 and Pb3 with measurement, so the known error doesn't cover it."], "caution": "Some of these results are doubtful; see the notes after them.", "structure": {"cell": {"a": 12.13, "c": 5.98}, "sites": [["Au", "8f", 0.2949, 0, 0], ["Pb", "8g", 0.3601, 0, 0.5], ["Pb", "8i", 0.0961, 0.0961, 0.255], ["Pb", "8i", 0.2006, 0.2006, 0.7724]], "relaxed_in": "r²SCAN", "starting_structure": "a measured one from the Crystallography Open Database"}, "values": {"sites": {"Au": {"Vzz_1e21_V_per_m2": 7.24, "asymmetry": 0.93, "Vzz_axis": "at 66° to its shortest bond (to Pb)", "isotope": "197Au", "quadrupole_coupling_size_MHz": 95.7, "highest_NQR_line_MHz": 54.3}, "Pb1": {"Vzz_1e21_V_per_m2": 5.8, "asymmetry": 0.75}, "Pb2": {"Vzz_1e21_V_per_m2": -10.7, "asymmetry": 0.65}, "Pb3": {"Vzz_1e21_V_per_m2": 14.2, "asymmetry": 0.52}}}, "ground_state": {"method": "r²SCAN", "program": "dft", "energy_above_hull_meV_per_atom": 1, "magnetic_order": "none"}, "notes_on_the_results": {"notes": ["By Löwdin's projections in the DFT code, Au's d orbitals hold 9.66 electrons, and dxy + dx²−y² − (dxz + dyz)/2 − dz² is −0.04, with z along the axis of Vzz. These counts move charge from anions to cations, so they compare only between sites with like neighbours, and to about 0.03 electron. A positive imbalance makes Vzz more positive, but uneven p orbitals, which aren't counted, often outweigh it.", "The gradient at Au is less sure than the known error says. Those of linear gold(I) were 11 to 38% too small, and those of square-planar gold(III) up to 1.9 mm/s off, most of all where the measured one is near zero.", "At Pb1, Pb2 and Pb3, a coarser mesh of k-points may change the gradient by up to a quarter, or by 0.04 × 10²¹ V/m² where it is small.", "Where the asymmetry is near 1, Vzz's sign and axis say little."]}, "run_times": {"this_property": ["r²SCAN single point with electric field gradients (16 atoms, 648 k-points): 5.4 min on 4 vCPUs (Intel Xeon).", "r²SCAN single point with electric field gradients on a coarser k-mesh as a check (16 atoms, 192 k-points): 51 s on 4 vCPUs (Intel Xeon).", "r²SCAN single point (16 atoms, 192 k-points): 85 s on 4 vCPUs (AMD EPYC).", "Together these used 31 vCPU-minutes."]}}